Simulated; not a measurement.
{"formula": "BaCu2GaSn", "space_group": "P4/nmm", "property": "relaxed structure and formation energy", "method": {"name": "r²SCAN", "program": "dft", "known_error": "On alloys and other crystals with few anions or none in our tests, it missed measured formation enthalpies by 0.05 eV per atom and volumes by 1.5% on average. Its competing phases and elements may have used any of our builds. Put on one zero, their energies agreed within 0.13 meV per atom in nine of ten, but about one magnetic run in fifty ended in another state."}, "notes": ["A learned potential took the relaxation's first steps, and DFT finished it. No distortion of lower symmetry was looked for, except any that an order of spins or orbitals brings, so the crystal may be unstable against one.", "The values with spin–orbit coupling rest on a further run, with no atom moved. All the others leave it out.", "The hull is built from a list of measured and predicted phases of these elements, in the same method. Most of those were relaxed by a learned potential and then loosely by DFT, which in a few left the potential's cell as it was.", "In our tests the cohesive energies of 22 transition metals missed by 0.4 eV per atom on average, and a compound carries its elements' errors in proportion.", "The states at the Fermi level are averaged over about 0.1 eV.", "A label such as Cu1 counts that element's sites, in the structure's order.", "The formation energy is relative to bcc Ba, fcc Cu, α-Ga and grey Sn.", "Our list of phases has no other structure of this formula, so none was compared.", "r²SCAN puts grey tin, the reference for Sn, about 0.1 eV per atom too far below white tin, the metal (against the real difference in Mehl et al., arXiv:2010.07168). So a metal's formation energy can be about 0.1 eV too high for each Sn atom, as our fit to measured intermetallics also finds, with a wide scatter. That changes its energy above the hull only where elemental Sn is a competing phase."], "structure": {"origin_choice": 2, "cell": {"a": 4.585, "c": 10.456}, "sites": [["Ba", "2c", 0.25, 0.25, 0.2367], ["Cu", "2a", 0.75, 0.25, 0], ["Cu", "2c", 0.25, 0.25, 0.6461], ["Ga", "2c", 0.25, 0.25, 0.8991], ["Sn", "2b", 0.75, 0.25, 0.5]], "relaxed_in": "r²SCAN", "before_relaxation": {"source": "a calculated one from the Open Quantum Materials Database", "space_group": "P4/nmm", "origin_choice": 2, "cell": {"a": 4.612, "c": 10.522}, "sites": [["Ba", "2c", 0.25, 0.25, 0.2357], ["Cu", "2a", 0.75, 0.25, 0], ["Cu", "2c", 0.25, 0.25, 0.6461], ["Ga", "2c", 0.25, 0.25, 0.8954], ["Sn", "2b", 0.75, 0.25, 0.5]]}}, "values": {"formation_energy_eV_per_atom": -0.282, "energy_above_hull_meV_per_atom": 134, "cohesive_energy_eV_per_atom": 3.47, "band_gap_eV": 0.0, "states_at_fermi_level_per_eV_per_atom": 0.49, "unenhanced_sommerfeld_coefficient_mJ_per_K2_per_mol_of_atoms": 1.15, "density_g_per_cm3": 6.84, "volume_Å3_per_atom": 21.98, "magnetic_order": "none", "formation_energy_with_spin_orbit_eV_per_atom": -0.282, "band_gap_with_spin_orbit_eV": 0.0, "states_at_fermi_level_with_spin_orbit_per_eV_per_atom": 0.49, "dimensions_of_bonding": 3, "is_polar": false, "nearest_neighbours_Å": {"Cu–Ga": 2.52, "Cu–Sn": 2.75, "Ba–Cu": 3.37}, "neighbours": {"Ba": "8 Cu (4 at 3.37 and 4 at 3.47 Å), 5 Ga (1 at 3.53 and 4 at 3.54 Å) and 4 Sn at 3.58 Å", "Cu1": "4 Ga at 2.52 Å, 4 Cu at 3.24 Å and 4 Ba at 3.37 Å", "Cu2": "1 Ga at 2.65 Å, 4 Sn at 2.75 Å and 4 Ba at 3.47 Å", "Ga": "5 Cu (4 at 2.52 and 1 at 2.65 Å) and 5 Ba (1 at 3.53 and 4 at 3.54 Å)", "Sn": "4 Cu at 2.75 Å, 4 Sn at 3.24 Å and 4 Ba at 3.58 Å [distorted cuboctahedron]"}, "shortest_distances_of_other_pairs_Å": {"Ga–Ga": 3.87}, "lowest_mixture_of_other_formulas": [{"formula": "Cu3Ga", "space_group": "P6_3/mmc", "share_of_atoms": 0.533, "formation_energy_eV_per_atom": -0.105, "structure_is_from": "the Materials Project"}, {"formula": "BaSn", "space_group": "Cmcm", "share_of_atoms": 0.267, "formation_energy_eV_per_atom": -0.846, "structure_is_from": "the Materials Project"}, {"formula": "BaGaSn", "space_group": "P6_3/mmc", "share_of_atoms": 0.2, "formation_energy_eV_per_atom": -0.673, "structure_is_by_analogy": true}], "energy_above_that_mixture_meV_per_atom": 134}, "notes_on_the_results": {"notes": ["No lower state came from starting with parallel spins."]}, "run_times": {"relaxation_and_ground_state": ["The learned potential PET-MAD, first guess at the structure, which DFT may not use (10 atoms): 12 s on 4 vCPUs (AMD EPYC).", "r²SCAN single point, 5 runs (10 atoms): from 11 s (144 k-points, light settings) to 29 s (144 k-points, spin-polarised, light settings) on 4 vCPUs (Intel Xeon), summing to 94 s.", "r²SCAN relaxation (10 atoms, 192 k-points, 5 steps): 13 s on 16 vCPUs (Intel Xeon).", "r²SCAN single point with band energies (10 atoms, 196 k-points, bands at 121 k-points): 19 s on 16 vCPUs (Intel Xeon).", "r²SCAN single point with density of states (10 atoms, 147 k-points, 1,176-point k-mesh for the density of states): 13 s on 16 vCPUs (Intel Xeon).", "r²SCAN+SOC single point with density of states (10 atoms, 147 k-points, 1,176-point k-mesh for the density of states): 47 s on 16 vCPUs (Intel Xeon).", "Together these used 32 vCPU-minutes."]}}